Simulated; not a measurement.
{"formula": "Cs2RbK2ReO6", "space_group": "C2/m", "property": "band gap", "method": {"name": "HSE06, without phonons or spin–orbit coupling, but for the values that name the coupling", "program": "dft", "known_error": "In our tests on 25 oxides of early transition metals to which it gave 2 to 4 eV, HSE06 missed the measured gap, mostly an edge of absorption, by 0.4 eV on average, and was usually too wide."}, "notes": ["HSE06's band edges were sought on its k-mesh, at points where the ground state's bands lie at or near their edges, and where its own levels pointed to a narrower gap. So a place that symmetry doesn't fix is usually taken from those bands, and is only rough.", "The change that spin–orbit coupling makes to the gap is from HSE06 made self-consistent with it.", "Coordinates of k are in the reciprocal axes of the conventional cell."], "values": {"band_gap_eV": 3.59, "gap_type": "indirect, but nearly direct", "valence_top_at": "near k = (0.28, 1, 0.14)", "conduction_bottom_at": "zone-boundary point k = (0, 1, 0)", "least_direct_gap_eV": 3.6, "least_direct_gap_at": "zone-boundary point k = (0, 1, 0)", "band_gap_with_spin_orbit_eV": 3.55, "least_direct_gap_with_spin_orbit_eV": 3.56}, "structure": {"cell": {"a": 6.441, "b": 11.252, "c": 6.664, "beta": 110.33}, "sites": [["Cs", "4g", 0, 0.3274, 0], ["Rb", "2a", 0, 0, 0], ["K", "4h", 0, 0.1663, 0.5], ["Re", "2d", 0, 0.5, 0.5], ["O", "4i", 0.3215, 0, 0.6756], ["O", "8j", 0.1838, 0.3808, 0.6748]], "relaxed_in": "r²SCAN", "starting_structure": "a calculated one from the Open Quantum Materials Database"}, "ground_state": {"method": "r²SCAN", "program": "dft", "energy_above_hull_meV_per_atom": 8, "band_gap_eV": 2.64, "band_gap_with_spin_orbit_eV": 2.59, "magnetic_order": "none"}, "run_times": {"this_property": ["HSE06 single point with band energies, 2 runs (12 atoms): 13 s (3×3×3 k-mesh, bands at 2 k-points) and 29 s (36 k-points, bands at 5 k-points) on 16 vCPUs (Intel Xeon).", "HSE06+SOC single point with band energies (12 atoms, 3×3×3 k-mesh, bands at 2 k-points): 86 s on 16 vCPUs (Intel Xeon).", "Together these used 34 vCPU-minutes."]}}